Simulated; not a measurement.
{"formula": "LaIr3", "space_group": "R-3m", "property": "formation and cohesive energy", "units": {"formation energy": "eV per atom", "cohesive energy": "eV per atom"}, "notes": ["These energies are for 0 K, without zero-point motion, and without spin–orbit coupling unless their method names it.", "The starting structure is a calculated one from the Materials Project, with 12 atoms in the primitive cell.", "A method without structure_from relaxed the crystal itself. Its time sums all of its runs on this crystal, with any search of magnetic orders. A method with structure_from starts from that ground state, whose runs its time leaves out, and so does one with relaxed_again_from, which then relaxes the crystal by its own method. Runs on elements and free atoms, which many crystals share, are mostly left out too. Machines differ, so like runs' times can differ severalfold. K-points are counted before symmetry."], "calculated": {"learned potentials": [{"method": "MACE-MPA-0 (a learned potential that was trained on PBE), at its own relaxed structure and not DFT's", "program": "UPET 0.3.1; MACE 0.3.16; ASE 3.30", "values": {"formation energy": -0.54}, "vCPU_hours": 0.31, "longest_run": "The learned potentials MACE-MPA-0, PET-MAD, PET-OMat and PET-OMATPES, relaxation in each (4 atoms): 41 s on 4 vCPUs (AMD EPYC)", "time_is_shared_with": ["PET-MAD", "PET-OMATPES", "PET-OMat"]}, {"method": "PET-MAD (a learned potential that was trained on r²SCAN), at its own relaxed structure and not DFT's", "program": "UPET 0.3.1; MACE 0.3.16; ASE 3.30", "values": {"formation energy": -0.534}, "vCPU_hours": 0.31, "longest_run": "The learned potentials MACE-MPA-0, PET-MAD, PET-OMat and PET-OMATPES, relaxation in each (4 atoms): 41 s on 4 vCPUs (AMD EPYC)", "time_is_shared_with": ["PET-OMATPES", "PET-OMat", "MACE-MPA-0"]}, {"method": "PET-OMat (a learned potential that was trained on PBE), at its own relaxed structure and not DFT's", "program": "UPET 0.3.1; MACE 0.3.16; ASE 3.30", "values": {"formation energy": -0.537}, "vCPU_hours": 0.31, "longest_run": "The learned potentials MACE-MPA-0, PET-MAD, PET-OMat and PET-OMATPES, relaxation in each (4 atoms): 41 s on 4 vCPUs (AMD EPYC)", "time_is_shared_with": ["PET-MAD", "PET-OMATPES", "MACE-MPA-0"]}, {"method": "PET-OMATPES (a learned potential that was trained on r²SCAN), at its own relaxed structure and not DFT's", "program": "UPET 0.3.1; MACE 0.3.16; ASE 3.30", "values": {"formation energy": -0.598}, "vCPU_hours": 0.31, "longest_run": "The learned potentials MACE-MPA-0, PET-MAD, PET-OMat and PET-OMATPES, relaxation in each (4 atoms): 41 s on 4 vCPUs (AMD EPYC)", "time_is_shared_with": ["PET-MAD", "PET-OMat", "MACE-MPA-0"]}], "the local density approximation": [{"method": "LDA", "program": "our DFT code", "notes": ["Its PAW files were made for PBE, and in tests two programs' LDA formation energies typically differed by 0.01 eV per atom, and by 0.02 in oxides."], "values": {"formation energy": -0.489}, "magnetic_order": "none", "vCPU_hours": 0.65, "longest_run": "Our DFT code, LDA single point with band energies (12 atoms, 256 k-points, bands at 150 k-points): 39 s on 16 vCPUs (Intel Xeon)"}], "GGAs": [{"method": "AM05", "program": "VASP 6.6.1", "values": {"formation energy": -0.459}, "magnetic_order": "none"}, {"method": "BLYP", "program": "our DFT code", "values": {"formation energy": -0.65}, "magnetic_order": "none", "vCPU_hours": 0.72, "longest_run": "Our DFT code, BLYP single point (12 atoms, 196 k-points, spin-polarised, light settings): 37 s on 16 vCPUs (Intel Xeon)"}, {"method": "PBE", "program": "VASP 6.6.1", "values": {"formation energy": -0.528}, "magnetic_order": "none"}, {"method": "PBE", "program": "our DFT code", "values": {"formation energy": -0.519}, "magnetic_order": "none", "vCPU_hours": 0.79, "longest_run": "Our DFT code, PBE single point (12 atoms, 196 k-points, spin-polarised, light settings): 61 s on 16 vCPUs (Intel Xeon)"}, {"method": "PBEsol", "program": "our DFT code", "values": {"formation energy": -0.482}, "magnetic_order": "none", "vCPU_hours": 0.55, "longest_run": "Our DFT code, PBEsol single point (12 atoms, 196 k-points, spin-polarised, light settings): 30 s on 16 vCPUs (AMD EPYC)"}, {"method": "PBEsol", "program": "VASP 6.6.1", "values": {"formation energy": -0.484}, "magnetic_order": "none"}, {"method": "revPBE", "program": "our DFT code", "values": {"formation energy": -0.522}, "magnetic_order": "none", "vCPU_hours": 0.57, "longest_run": "Our DFT code, revPBE single point (12 atoms, 196 k-points, spin-polarised, light settings): 24 s on 16 vCPUs (Intel Xeon)"}, {"method": "RPBE", "program": "our DFT code", "values": {"formation energy": -0.524}, "magnetic_order": "none", "vCPU_hours": 0.78, "longest_run": "Our DFT code, RPBE single point (12 atoms, 196 k-points, spin-polarised, light settings): 43 s on 16 vCPUs (Intel Xeon)"}], "GGAs with dispersion forces": [{"method": "BEEF-vdW", "program": "VASP 6.6.1", "values": {"formation energy": -0.544}, "magnetic_order": "none"}, {"method": "optB86b-vdW", "program": "VASP 6.6.1", "values": {"formation energy": -0.528}, "magnetic_order": "none"}, {"method": "optB88-vdW", "program": "VASP 6.6.1", "values": {"formation energy": -0.591}, "magnetic_order": "none"}, {"method": "PBE+D3", "program": "our DFT code", "values": {"formation energy": -0.487}, "magnetic_order": "none", "vCPU_hours": 0.53, "longest_run": "Our DFT code, PBE+D3 single point (12 atoms, 196 k-points, spin-polarised, light settings): 23 s on 4 vCPUs (AMD EPYC)"}, {"method": "rev-vdW-DF2", "program": "VASP 6.6.1", "values": {"formation energy": -0.53}, "magnetic_order": "none"}, {"method": "revPBE+D3", "program": "our DFT code", "values": {"formation energy": -0.446}, "magnetic_order": "none", "vCPU_hours": 0.71, "longest_run": "Our DFT code, revPBE+D3 single point (12 atoms, 196 k-points, spin-polarised, light settings): 34 s on 4 vCPUs (Intel Xeon)"}, {"method": "rVV10", "program": "VASP 6.6.1", "values": {"formation energy": -0.545}, "magnetic_order": "none"}, {"method": "vdW-DF-cx", "program": "VASP 6.6.1", "values": {"formation energy": -0.505}, "magnetic_order": "none"}, {"method": "vdW-DF2", "program": "VASP 6.6.1", "values": {"formation energy": -0.673}, "magnetic_order": "none"}, {"method": "vdW-DF3-opt2", "program": "VASP 6.6.1", "values": {"formation energy": -0.529}, "magnetic_order": "none"}, {"method": "BEEF-vdW, with its ensemble's spread", "program": "VASP 6.6.1", "relaxed_again_from": "r²SCAN", "uncertainty_of_the_calculation": {"formation energy": 0.12}, "values": {"formation energy": -0.544}}], "meta-GGAs": [{"method": "LAK", "program": "VASP 6.6.1", "values": {"formation energy": -0.605}, "magnetic_order": "none", "notes_on_the_results": {"notes": ["Its formation energy is from double hcp La (space group P6_3/mmc, antiferromagnetic in LAK, unlike the real metal) and fcc Ir (space group Fm-3m)."]}}, {"method": "MS2", "program": "VASP 6.6.1", "values": {"formation energy": -0.468}, "magnetic_order": "none"}, {"method": "revTPSS", "program": "VASP 6.6.1", "notes": ["In our tests this functional took one or more elements, which it isn't run on, to energies that seem too low by over 0.1 eV per atom. A compound could do the same."], "values": {"formation energy": -0.439}, "magnetic_order": "none"}, {"method": "r²SCAN", "program": "our DFT code", "values": {"formation energy": -0.581, "cohesive energy": 6.91}, "magnetic_order": "none", "vCPU_hours": 0.68, "longest_run": "Our DFT code, r²SCAN single point (12 atoms, 196 k-points, spin-polarised, light settings): 1.9 min on 4 vCPUs (Intel Xeon Platinum 8375C)"}, {"method": "r²SCAN", "program": "VASP 6.6.1", "values": {"formation energy": -0.586, "cohesive energy": 6.89}, "magnetic_order": "none"}, {"method": "r²SCAN", "program": "ABINIT 10.8.3", "values": {"formation energy": -0.58}, "magnetic_order": "none"}, {"method": "r²SCAN+D3", "program": "our DFT code", "values": {"formation energy": -0.567}, "magnetic_order": "none", "vCPU_hours": 0.66, "longest_run": "Our DFT code, r²SCAN+D3 single point (12 atoms, 196 k-points, spin-polarised, light settings): 45 s on 16 vCPUs (Intel Xeon)"}, {"method": "r²SCAN+D4", "program": "our DFT code", "values": {"formation energy": -0.571}, "magnetic_order": "none", "vCPU_hours": 0.65, "longest_run": "Our DFT code, r²SCAN+D4 single point (12 atoms, 196 k-points, spin-polarised, light settings): 50 s on 4 vCPUs (AMD EPYC)"}, {"method": "r²SCAN+rVV10", "program": "our DFT code", "values": {"formation energy": -0.558, "cohesive energy": 7.31}, "magnetic_order": "none", "vCPU_hours": 0.66, "longest_run": "Our DFT code, r²SCAN+rVV10 single point (12 atoms, 196 k-points, spin-polarised, light settings): 22 s on 16 vCPUs (Intel Xeon)"}, {"method": "SCAN", "program": "VASP 6.6.1", "values": {"formation energy": -0.62}, "magnetic_order": "none"}, {"method": "r²SCAN+rVV10, corrected for spin–orbit coupling", "program": "our DFT code", "structure_from": "r²SCAN+rVV10", "spin_orbit_shift_from": {"formation energy": "r²SCAN+rVV10+SOC in our DFT code", "cohesive energy": "r²SCAN+rVV10+SOC in our DFT code"}, "values": {"formation energy": -0.562, "cohesive energy": 6.75}, "vCPU_hours": 0.21, "longest_run": "Our DFT code, r²SCAN+rVV10+SOC single point with density of states (12 atoms, 108 k-points, 864-point k-mesh for the density of states): 48 s on 16 vCPUs (AMD EPYC)"}, {"method": "r²SCAN, corrected for spin–orbit coupling", "program": "our DFT code", "structure_from": "r²SCAN", "spin_orbit_shift_from": {"formation energy": "r²SCAN+SOC in our DFT code", "cohesive energy": "r²SCAN+SOC in our DFT code"}, "values": {"formation energy": -0.586, "cohesive energy": 6.34}, "H100_GPU_hours": 0.001, "longest_run": "Our DFT code, r²SCAN+SOC single point with density of states (12 atoms, 108 k-points, 864-point k-mesh for the density of states): 4 s on one H100 GPU"}], "hybrid functionals": [{"method": "HSE06", "program": "our DFT code", "values": {"formation energy": -0.577}, "magnetic_order": "none", "vCPU_hours": 3.7, "longest_run": "Our DFT code, HSE06 relaxation (12 atoms, 64 k-points, 5 steps): 4.9 min on 16 vCPUs (AMD EPYC)"}, {"method": "HSE06", "program": "VASP 6.6.1", "values": {"formation energy": -0.605}, "magnetic_order": "none"}, {"method": "HSE06+D3", "program": "our DFT code", "values": {"formation energy": -0.568}, "magnetic_order": "none", "vCPU_hours": 3.3, "longest_run": "Our DFT code, HSE06+D3 relaxation (12 atoms, 64 k-points, 5 steps): 4.5 min on 16 vCPUs (Intel Xeon)"}, {"method": "HSEsol", "program": "our DFT code", "values": {"formation energy": -0.561}, "magnetic_order": "none", "vCPU_hours": 2.9, "longest_run": "Our DFT code, HSEsol relaxation (12 atoms, 64 k-points, 5 steps): 4.1 min on 16 vCPUs (AMD EPYC)"}, {"method": "PBE0", "program": "our DFT code", "values": {"formation energy": -0.604}, "magnetic_order": "none, undecided", "vCPU_hours": 61, "longest_run": "Our DFT code, PBE0 single point (12 atoms, 196 k-points, spin-polarised): 20 min on 32 vCPUs (Intel Xeon)"}, {"method": "r²SCAN0", "program": "our DFT code", "values": {"formation energy": -0.663}, "magnetic_order": "none, undecided", "vCPU_hours": 49, "longest_run": "Our DFT code, r²SCAN0 single point (12 atoms, 196 k-points, spin-polarised): 21 min on 32 vCPUs (Intel Xeon)"}, {"method": "r²SCANh", "program": "our DFT code", "values": {"formation energy": -0.614}, "magnetic_order": "none", "vCPU_hours": 3.4, "longest_run": "Our DFT code, r²SCANh relaxation (12 atoms, 64 k-points, 4 steps): 4.0 min on 16 vCPUs (Intel Xeon)"}, {"method": "HSE06, corrected for spin–orbit coupling", "program": "our DFT code", "structure_from": "HSE06", "spin_orbit_shift_from": {"formation energy": "r²SCAN+SOC in our DFT code"}, "values": {"formation energy": -0.581}, "vCPU_hours": 0.098, "longest_run": "Our DFT code, r²SCAN+SOC single point with density of states (12 atoms, 108 k-points, 864-point k-mesh for the density of states): 22 s on 16 vCPUs (Intel Xeon)"}], "the RPA": [{"method": "RPA", "program": "VASP 6.6.1", "structure_from": "r²SCAN", "uncertainty_of_the_calculation": {"formation energy": 0.03}, "notes": ["The RPA's orbitals, r²SCAN's and not PBEsol's, were chosen here partly because they matched measured energies and volumes slightly better, in tests that may have included this crystal."], "values": {"formation energy": -0.5}}]}, "without_a_value": [{"methods": ["r²SCAN-L in VASP"], "why": "Our set-up doesn't run it."}, {"methods": ["OFR2 in VASP"], "why": "Our set-up doesn't run it."}, {"methods": ["AFQMC on cohesion, on r²SCAN in our DFT code"], "why": "Our set-up doesn't run it: AFQMC isn't set up for La, for want of an atomic dataset with which its Hartree–Fock and RPA parts are known to be sound."}, {"methods": ["diffusion Monte Carlo on cohesion, on r²SCAN in our DFT code"], "why": "Our set-up doesn't run it: As it's set up here, diffusion Monte Carlo takes only an insulator without moments, and this crystal isn't one."}]}